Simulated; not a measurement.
{"material": "amorphous Ge₃₀As₁₀Se₆₀", "family": "chalcogenide glasses", "design": {"Ge": 30, "As": 10, "Sb": 0, "Si": 0, "Ga": 0, "chalcogens": {"Se": 100}}, "nominal_atomic_percent": {"Ge": 30, "As": 10, "Se": 60.0}, "method": "A learned potential (a NEP fitted to r²SCAN-D3) cooled 16 melts of about 400 atoms from 1400 K at 0.5 K/ps in LAMMPS. The melts were cooled under 0.1 GPa, which was then released. The densities and neighbours are the potential's, at 300 K, over the 16 that stayed amorphous. The mean coordination counts an atom's neighbours, which lie within 1.18 times the sum of the covalent radii. The neighbours are counted in the same way. The rest are means over small cells, which the potential quenched faster. r²SCAN-D3 in the DFT code relaxed the atoms without spin, in a cell whose volume the potential had set, and HSE06 was run on the result. A gap lies between a cell's highest filled and lowest empty levels at Γ. The gap without tail states leaves about four orbitals per hundred atoms out of each band. The formation energy is from the elements' crystals, with no correction. The quench is many orders of magnitude faster than any real melt's, and the glass has no hydrogen or pores, so a deposited film may be denser or lighter. This composition may crystallise or unmix when it is really melted. In tests r²SCAN-D3 lowered the potential's resting cells by 20 to 75 meV/atom, so the potential's structures are approximate.", "check_against_measurements": {"summary": "This method's density was compared with 44 bulk chalcogenide glasses. It was 5% low on average and 12% low at worst, and a change between any two was off by 4.4% (root mean square). Between like glasses of one series it did no better than keeping the volume of an atom constant. The error follows the composition, for a reason that is unchecked. Ge–As–Se glasses with at most 25% Ge and at least 60% Se were 6 to 10% too light and GeS₂ 12%, while selenides with 33 to 40% Ge were within 2%, glasses with Ga within about 3%, and tellurides 0 to 5% too light. The number density is the same quantity over the known mean mass, so it has the same errors. No deposited film was compared, and nor was any gap, formation energy or coordination number.", "properties": {"density": {"bar": "met", "least_change_taken_as_resolved": "13%"}, "number density": {"bar": "met", "least_change_taken_as_resolved": "13%"}}}, "density_g_per_cm3": {"mean": 4.197, "standard_error": 0.013}, "atoms_per_nm3": {"mean": 32.971, "standard_error": 0.103}, "mean_coordination": {"mean": 2.708, "standard_error": 0.003}, "formation_energy_ev_per_atom": {"mean": -0.149, "standard_error": 0.003}, "r2scan_gap_ev": {"mean": 0.947, "standard_error": 0.157}, "r2scan_gap_without_tail_states_ev": {"mean": 1.743, "standard_error": 0.052}, "hse06_gap_ev": {"mean": 1.355, "standard_error": 0.181}, "hse06_gap_without_tail_states_ev": {"mean": 2.255, "standard_error": 0.057}, "each_glass_density_g_per_cm3": [4.162, 4.143, 4.302, 4.202, 4.153, 4.155, 4.228, 4.243, 4.177, 4.126, 4.187, 4.242, 4.237, 4.14, 4.278, 4.181], "neighbours": {"As": {"As": {"number": 0.547, "distance_angstrom": 2.533}, "Ge": {"number": 0.534, "distance_angstrom": 2.501}, "Se": {"number": 1.927, "distance_angstrom": 2.436}}, "Ge": {"As": {"number": 0.178, "distance_angstrom": 2.501}, "Ge": {"number": 0.099, "distance_angstrom": 2.559}, "Se": {"number": 3.548, "distance_angstrom": 2.417}}, "Se": {"As": {"number": 0.321, "distance_angstrom": 2.436}, "Ge": {"number": 1.774, "distance_angstrom": 2.417}, "Se": {"number": 0.005, "distance_angstrom": 2.39}}}, "small_cells": {"asked": 6, "relaxed": 6, "with_hse06": 6, "whose_relaxation_ended_early": 0, "with_crystalline_order": 0}, "run_times": ["a learned potential's quench at 0.5 K/ps in LAMMPS, 4 melts to a run, 4 runs (400 atoms): 6,588 to 7,970 s each on 4 vCPUs (AMD EPYC).", "a learned potential's quench of 6 small cells in LAMMPS (80 atoms): 235 s on 4 vCPUs (AMD EPYC).", "r²SCAN-D3 relaxation, 6 runs (80 atoms): 114 to 341 s each on 16 vCPUs (AMD EPYC).", "r²SCAN-D3 single point, 6 runs (80 atoms): 14 to 31 s each on 16 vCPUs (AMD EPYC, Intel Xeon).", "HSE06 single point, 6 runs (80 atoms): 30 to 87 s each on 16 vCPUs (AMD EPYC, Intel Xeon)."]}